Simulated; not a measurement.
{"material": "amorphous In₄₇Sn₃₁Si₂₂ oxide", "nominal_atomic_percent": {"In": 17.0, "O": 63.83, "Si": 7.96, "Sn": 11.21}, "how_its_cells_were_made": "The learned potential PET-MAD-S 1.6 cooled 6 melts of about 100 atoms (starting temperature 3500 to 4400 K) at 76 to 97 K/ps, with its pressure corrected to DFT's, to 45% of their starting temperature, and then to 300 K in a few ps. VASP, in r²SCAN+rVV10 without spin, then relaxed each glass's atoms and volume at 0 K. Springs kept the hot anions from pairing. So fast a quench leaves more disorder than a real glass has, and the composition may really crystallise or unmix.", "cell": "Number 2 of 6. One cell's values scatter about the glass's.", "atoms_in_the_cell": {"In": 18, "O": 65, "Si": 8, "Sn": 11}, "structure": {"method": "A learned potential's quench, last relaxed in r²SCAN+rVV10 by our DFT code.", "cubic_cell_side_angstrom": 11.11, "positions_angstrom": {"In": [[1.42, 0.27, 3.21], [0.86, 6.46, 4.61], [4.27, 6.94, 1.94], [10.07, 2.06, 1.56], [9.51, 9.69, 8.74], [8.9, 4.68, 10.94], [5.51, 3.52, 7.03], [4.32, 0.34, 4.79], [6.75, 6.6, 5.0], [4.78, 3.84, 1.12], [7.49, 6.43, 8.24], [9.09, 2.61, 8.52], [4.61, 6.45, 9.53], [7.39, 1.64, 3.54], [6.34, 9.51, 2.93], [1.44, 3.89, 7.29], [5.27, 8.89, 7.65], [9.74, 9.82, 5.51]], "O": [[10.87, 0.11, 4.5], [8.32, 5.69, 6.45], [5.19, 5.21, 2.82], [2.63, 7.0, 3.45], [6.29, 2.91, 0.25], [0.91, 7.76, 9.2], [5.9, 10.82, 8.09], [5.72, 2.75, 3.11], [2.6, 10.97, 0.69], [4.35, 9.62, 5.92], [0.58, 2.47, 3.51], [1.91, 7.81, 5.93], [5.25, 7.84, 3.88], [1.79, 1.95, 9.14], [8.64, 9.53, 10.57], [4.63, 10.33, 10.32], [9.28, 7.56, 8.46], [3.28, 3.46, 10.57], [1.94, 6.29, 0.6], [4.04, 3.87, 4.86], [0.85, 1.93, 6.54], [1.61, 4.58, 5.29], [4.59, 1.65, 9.28], [8.28, 9.23, 3.84], [3.62, 7.72, 8.21], [7.53, 6.14, 10.41], [3.46, 3.45, 7.84], [9.56, 7.95, 1.78], [3.71, 8.55, 0.86], [7.21, 2.3, 7.77], [0.52, 10.57, 9.97], [6.35, 11.07, 4.34], [4.61, 5.73, 0.27], [6.86, 0.62, 10.32], [9.31, 4.66, 8.88], [9.76, 3.35, 6.55], [11.05, 5.65, 7.01], [2.96, 1.53, 3.86], [1.1, 4.75, 9.25], [8.05, 1.16, 1.59], [2.74, 3.85, 1.94], [6.52, 7.6, 6.69], [6.5, 8.03, 1.5], [0.86, 9.12, 1.16], [6.13, 7.99, 9.4], [8.24, 10.1, 6.95], [10.44, 8.06, 4.41], [10.94, 3.69, 0.67], [10.32, 6.28, 10.9], [5.41, 1.65, 6.04], [9.99, 0.8, 8.33], [0.28, 0.48, 1.41], [8.79, 2.44, 10.67], [6.45, 4.5, 5.11], [9.24, 2.83, 3.48], [5.04, 10.72, 1.83], [2.49, 10.51, 7.8], [5.73, 5.19, 8.23], [0.04, 5.89, 2.63], [11.09, 9.73, 7.25], [8.18, 4.38, 1.69], [8.54, 1.16, 5.31], [8.31, 6.59, 3.61], [10.22, 5.07, 4.79], [2.87, 10.05, 3.77]], "Si": [[4.02, 10.1, 0.73], [9.71, 4.97, 6.31], [1.04, 10.51, 0.37], [9.19, 7.98, 3.33], [5.36, 4.08, 3.97], [5.48, 0.33, 9.54], [7.4, 1.78, 0.19], [3.27, 2.56, 9.21]], "Sn": [[2.35, 3.41, 3.85], [3.4, 8.38, 4.66], [10.43, 2.02, 5.09], [10.77, 6.26, 8.95], [9.42, 4.92, 3.02], [0.86, 0.48, 8.12], [0.29, 7.27, 1.12], [7.08, 0.62, 6.62], [7.5, 8.03, 10.96], [1.85, 8.65, 7.76], [1.61, 4.4, 0.18]]}}, "density": {"method": "The volume that VASP's r²SCAN+rVV10 gave after the learned potential's quench.", "known_error": "It was 4% from the measured density (root mean square) in 45 oxide glasses and dense films.", "g_per_cm3": 5.62}, "thermal_conductivity": {"method": "Calculated by the harmonic theory of Allen and Feldman, in r²SCAN+rVV10 without spin, by our plane-wave PAW DFT code. That relaxed the cell's atoms again at its volume, to 0.003 eV/Å, and found its force constants by perturbation theory, at 500 eV and Γ. They were interpolated to 4×4×4 wavevectors, with the long-ranged forces of the Born charges. A mode's diffusivity sums its couplings to the others by the heat flux, and we gave that sum's delta function a Gaussian's standard deviation of 1.1 meV, which is four spacings of the lower half of the modes. The modes have Bose–Einstein statistics, and the structure is frozen at every temperature. Anharmonicity, the long free paths of sound waves, any electrons' heat and a film's interfaces are left out.", "known_error": "It usually reads low, and it failed its check on films. For about 55 bulk oxide glasses at room temperature, it gave a median 0.8 of the measured value, and 0.65 to 1.1 for eight in ten. About a quarter of those were measured as diffusivities, which we multiplied by our own heat capacities. For 19 oxide and nitride films the median was 0.8 too, but that range was 0.5 to 1.6, and it predicted the changes between one laboratory's films no better than assuming none. In–Zn and In–Ga–Zn oxides read 0.45 to 0.75, and no oxide of Hf or Zr could be checked. Other temperatures are nearly unchecked, and the cold values can be much lower still, as Si₃N₄'s was at 100 K.", "at_300_k_w_per_m_k": 0.697, "along_x_y_and_z_at_300_k_w_per_m_k": [0.721, 0.652, 0.718], "by_temperature_w_per_m_k": {"100 K": 0.429, "150 K": 0.542, "200 K": 0.614, "250 K": 0.663, "300 K": 0.697, "400 K": 0.738, "500 K": 0.761, "600 K": 0.774}}, "dielectric_response": {"method": "Perturbation theory in r²SCAN+rVV10 by our DFT code, on a shifted 2×2×2 mesh, with the ions' part from the harmonic modes at Γ. One soft mode can dominate that part in a cell.", "known_error": "These weren't themselves checked against measurements. In 356 oxide cells both constants were a median 2% above those of a method in VASP, whose static constant erred by about 25% against measured oxides. That one was 1.6 to 1.8 times too high for five of nine films with much La or Zr, and only 0.4 to 0.6 of the four highest measured constants, those of Nb₂O₅, SrTa₂O₆, LaLuO₃ and a bismuth borate.", "electronic_dielectric_constant": 3.75, "static_dielectric_constant": 17.0, "mean_born_charges_e": {"In": 3.28, "O": -1.97, "Si": 3.34, "Sn": 3.85}}, "run_times": ["r²SCAN+rVV10 relaxation, perturbation theory with a field and Allen–Feldman sums in our DFT code (102 atoms): 881 s on 16 vCPUs (AMD EPYC)."]}